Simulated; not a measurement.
{"formula": "Ag4BiF7", "space_group": "C2/m", "property": "refractive index and optical absorption", "method": {"name": "r²SCAN+rVV10 by independent particles, moved to HSE06's gap, without excitons, local fields, phonons or spin–orbit coupling", "program": "dft", "known_error": "In our tests on 54 crystals with direct gaps over 1.2 eV, it missed the refractive index measured below the gap by 3% on average, while Abbe numbers were about a quarter too high, and absorption near the edge was often only half the measured."}, "notes": ["If p, d or f levels of Bi form a band edge, spin–orbit coupling mixes them, which can brighten a weak or forbidden transition, though not one that parity forbids, and can shrink the spread between polarisations.", "The onsets share the error of HSE06's gap. In our tests on 80 compounds of Cu or Ag, HSE06 missed the measured gap by 0.35 eV on average, and was usually too narrow.", "Coordinates of k are in the reciprocal axes of the conventional cell.", "The remaining notes are on the crystal's structure and ground state.", "r²SCAN+rVV10 puts Cu's and Ag's filled d levels too high, so such a compound's gap is typically 1 to 2 eV too narrow, and can close."], "caution": "Some of these results are doubtful; see the notes after them.", "values": {"refractive_index_at_long_wavelengths": 1.87, "electronic_permittivity": 3.48, "refractive_index_at_589_nm": 1.92, "refractive_index_at_589_nm_by_polarisation": {"at 23° from c": 1.89, "along b": 1.9, "at 14° from a": 1.97}, "birefringence_at_long_wavelengths": 0.068, "birefringence_at_589_nm": 0.078, "abbe_number": null, "onset_of_direct_absorption_at_1_per_μm_eV": 3.18, "onset_above_band_gap_eV": 0.65, "onset_of_direct_absorption_at_10_per_μm_eV": 4.0, "direct_absorption_at_589_nm_per_μm": 0, "efficiency_of_an_ideal_solar_cell_0.5_μm_thick_by_direct_absorption_percent": 2.1}, "structure": {"cell": {"a": 15.669, "b": 4.375, "c": 5.393, "beta": 99.38}, "sites": [["Ag", "4i", 0.2777, 0, 0.7978], ["Ag", "4i", 0.4029, 0, 0.4409], ["Bi", "2a", 0, 0, 0], ["F", "2b", 0, 0.5, 0], ["F", "4i", 0.0744, 0, 0.3921], ["F", "4i", 0.1284, 0, 0.876], ["F", "4i", 0.2583, 0, 0.2937]], "relaxed_in": "r²SCAN+rVV10", "starting_structure": "a calculated one from the Alexandria database"}, "ground_state": {"method": "r²SCAN+rVV10", "program": "dft", "energy_above_hull_meV_per_atom": 152, "magnetic_order": "none"}, "notes_on_the_results": {"notes": ["Every transition is moved up by 1.35 eV, which makes the least direct gap 3.14 eV, as in HSE06. The band gap in HSE06 is 2.53 eV, and without phonons nothing is absorbed between the two.", "The transition across r²SCAN+rVV10's least direct gap, at a point near k = (0, 0.06, 0), is weak: its Kane energy 2|p|²/m is 0.04 eV, as a mean over polarisations. No transition at that point up to 3.0 eV higher has a mean Kane energy of 1 eV.", "Some polarisation reaches 1 per μm at 3.14 eV, and at 3.38 eV all of them do, a spread of 0.25 eV. The first polarisation lies along b and the last at 3° from a, 90° apart.", "Up to 10 eV, the mean ε₂, smoothed by 0.1 eV, has peaks of 2.0 at 5.0 eV, 2.6 at 6.5 eV and 2.6 at 7.5 eV.", "The mean index rises by 0.0493 from 656 to 486 nm, for an Abbe number of 18.7, which doesn't count, since with phonons the crystal would absorb some of that light across its indirect gap.", "Sunlight (AM1.5G) offers 5.8 mA/cm² above the band gap of 2.53 eV, of which a film 500 nm thick on a mirror, with no reflection at its front, absorbs 1.1 by direct transitions. With only the radiative loss of a perfect absorber with that gap, a film's efficiency would be 2.1%. With so indirect a gap a real film also absorbs with a phonon's help, as silicon does, and could be far more efficient.", "Spin–orbit coupling, which is left out, narrows the least direct gap by 0.06 eV, and may move the onsets by as much.", "The remaining notes are on the crystal's structure and ground state.", "The crystal's relaxation moved far from the starting structure.", "The crystal's strongest bonds, judged by their lengths, formed layers before its relaxation, and now form a three-dimensional network."]}, "run_times": {"this_property": ["HSE06 single point with band energies (12 atoms, 100 k-points, bands at 5 k-points): 33 s on 16 vCPUs (AMD EPYC).", "r²SCAN+rVV10 single point with independent-particle optics (12 atoms, 120 k-points, 60-point k-mesh for the optics, 109 bands, k·p interpolation between the k-points): 62 s on 4 vCPUs (Intel Xeon).", "r²SCAN+rVV10 single point with independent-particle optics (12 atoms, 120 k-points, 1 k-point for the optics, 19 empty bands): 32 s on 4 vCPUs (AMD EPYC).", "Together these used 15 vCPU-minutes."]}}